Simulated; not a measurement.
{"formula": "La4SnTe2Se", "space_group": "P2/m", "property": "Mössbauer parameters", "of": {"nucleus": "119Sn"}, "method": {"name": "r²SCAN+rVV10", "program": "dft", "known_error": "In our tests its isomer shifts missed 27 measured ones by 0.12 mm/s on average, and its splittings were typically a quarter off, and too large for tin(II)."}, "notes": ["The parameters are for atoms at rest. Velocities are for the γ ray of 23.87 keV. The splitting has the sign of eQVzz, for the excited level's tabulated quadrupole moment Q of −132 mb (Stone, IAEA, INDC(NDS)-0833, 2021).", "The isomer shift is against CaSnO₃ or SnO₂, from the density at the nucleus by a straight line that is fitted to the measured shifts of 27 sites. How well it ranks similar crystals hasn't been tested.", "Spin–orbit coupling is left out, which can move the gradients at and beside Sn and Te. In our tests it moved some heavy elements' by next to nothing, and Bi's in Bi₂Se₃ by over half."], "structure": {"cell": {"a": 7.784, "b": 4.53, "c": 7.92, "beta": 109.4}, "sites": [["La", "2m", 0.2592, 0, 0.7679], ["La", "2n", 0.2494, 0.5, 0.2369], ["Sn", "1a", 0, 0, 0], ["Te", "1f", 0, 0.5, 0.5], ["Te", "1g", 0.5, 0, 0.5], ["Se", "1e", 0.5, 0.5, 0]], "relaxed_in": "r²SCAN+rVV10", "starting_structure": "a calculated one from the Alexandria database"}, "values": {"sites": {"Sn": {"isomer_shift_mm_per_s": 1.98, "quadrupole_splitting_mm_per_s": -0.1, "Vzz_1e21_V_per_m2": 1.17, "asymmetry": 0.49, "Vzz_axis": "at 81° to its shortest bond (to La)"}}}, "ground_state": {"method": "r²SCAN+rVV10", "program": "dft", "energy_above_hull_meV_per_atom": 18, "magnetic_order": "none"}, "notes_on_the_results": {"notes": ["At Sn, a coarser mesh of k-points changes the quadrupole splitting by 0.01 mm/s.", "By Löwdin's projections, Sn's valence shell holds 1.37 s and 3.23 p electrons, of which the p orbital along the axis of Vzz holds 1.08 electrons, and the two across it 1.08 each on average. These counts move charge from anions to cations, so they compare only between sites with like neighbours, and to about 0.03 electron. In our tests an imbalance of under 0.2 electron followed the gradient poorly. In a few test crystals an s electron was worth about +3.6 mm/s of shift, and a p electron −0.4."]}, "run_times": {"this_property": ["r²SCAN+rVV10 single point with electric field gradients, 2 runs (8 atoms): 29 s (686 k-points) and 62 s (1,458 k-points) on 16 vCPUs (AMD EPYC).", "r²SCAN+rVV10 single point (8 atoms, 336 k-points): 15 s on 16 vCPUs (AMD EPYC).", "Together these used 28 vCPU-minutes."]}}